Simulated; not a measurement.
{"material": "rutile TiO₂, as a (100) film clamped to the lattice of IrO₂", "wanted": "its permittivity, soft modes and gap, as a capacitor's dielectric", "series": ["rutile TiO₂, as a (hkl) film clamped to the lattice of IrO₂: the film's plane changes", "rutile TiO₂, as a (100) film clamped to the lattice of an electrode: the electrode changes", "rutile TiO₂, as a (100) film strained towards the lattice of IrO₂: the share of the misfit changes"], "method": "Plane-wave PAW DFT in VASP 6.6.1 (a patched build, r10), at 0 K and without spin, in a neutral periodic cell, Ti₈O₁₆. It has a cutoff of 600 eV, mostly the GW potentials, a correction for Pulay stress, and 16 k-points, moved a quarter of a step off Γ. The learned potential PET-MAD searched for distortions from 33 shaken starts, and PBEsol relaxed its lowest minimum. As that was polar, PBEsol also relaxed three starts with rutile's vibration at (½, ½, ¼) in place of the polar shift, of which none ended clearly lower. Each functional relaxed the atoms and the lattice itself, and went on downhill wherever a vibration at Γ was unstable, alone or with a strain, whose stiffness was taken from the learned potential. So only distortions with this cell's period were tried. The film is a bulk cell with no surfaces, which can stretch and shear out of its plane. Its strain is counted from the stress-free cell's lattice in the same functional, made tetragonal at its own volume, and is positive in tension. The electrode gives only its lattice, which is relaxed in that functional without spin. The misfit is between the two crystals' lattices, each averaged to its ideal phase's symmetry. Force constants are by central differences: along all 69 directions in PBEsol, and along the soft and polar ones (13 in r²SCAN+rVV10 and 13 in the LDA) in the others, with PBEsol's between the rest. Optical permittivities and Born charges are by perturbation theory, which VASP doesn't have for meta-GGAs. So each permittivity that is labelled r²SCAN+rVV10 has that functional's structure and forces, but PBEsol's optical part and Born charges on that structure. For fields of 1 MV/cm, the atoms are relaxed at fixed strain under the field's forces on their zero-field Born charges, with the symmetry that the field leaves. Gaps are on a finer mesh through Γ. A hybrid's is for the r²SCAN+rVV10 structure, as PBEsol's gap there plus the hybrid's change from it on a coarse mesh. The dielectric-dependent hybrid is PBE0 with its share of exact exchange set to 1 over PBEsol's mean optical permittivity there.", "definitions": "Permittivities are relative and at fixed strain, for one domain with classical ions at 0 K, and have no part from moving walls, hopping defects or carriers. a, b and c are the conventional axes of the ideal rutile structure, as this cell deforms them. Where it shears them, values along a, b and c are along the three perpendicular directions that lie nearest to them. A mean is a third of the trace. A numerical range is for every force constant being 0.1 eV/Å² stiffer or softer, and a permittivity is given as over a value where a direction that carries a dipole is too flat to resolve. The permittivity between two fields is the change in electric displacement over the change in field, each applied to the relaxed cell. An axis's soft mode is the lowest transverse vibration that gives at least a tenth of the ions' permittivity along it, or else the one that gives most. Where several give about a tenth, a slight change in the forces can change which that is. Even with no strain, a film's plane can split equal vibrations, and so their share. A negative frequency is an imaginary one. A polar distortion is one that allows a polarisation which the ions on their ideal sites wouldn't, and may be only a dopant's off-centring. Shifts are from the nearest ideal sites, less the anions' mean shift. Their polarisation has no part from the electrons, and includes that of the atoms that move around a dopant or vacancy, which isn't ferroelectricity. Space groups hold within 0.012 Å, and coordinations are Hoppe's effective ones. A cell's framework is the bonds of the cations on Ti's sites, up to 1.3 times each one's mean length. The cell counts as its phase while it keeps most of the ideal framework's bonds, gains few others, and keeps roughly its shape, so it may be tilted, distorted, or rebuilt around a dopant.", "known_errors": ["Against measurements, where the first method is judged by marks that were set beforehand. In these checks alone, a cell with any polar distortion counts as having a 1/ε of 0, since none of the measured crystals is ferroelectric.", "1/ε of rutile, anatase, SnO₂ and GeO₂ at room temperature, in r²SCAN+rVV10, PBEsol and the LDA: 7 values are off by a mean 27%, 31% and 21%, or with signs −23%, −31% and −19% (mark 20%). That misses.", "1/ε of rutile, titanates and BaZrO₃ under 50 K, in r²SCAN+rVV10, PBEsol and the LDA: 6 values are off by a mean 32%, 49% and 31%, or with signs −27%, −49% and −2.7% (mark 20%). That misses.", "1/ε between undoped oxides or their axes, in r²SCAN+rVV10, PBEsol and the LDA: 20 changes are off by 23%, 24% and 26% of their mean size (mark 50%); the sign is right in 20, 20 and 20 of 20 (mark 80%). That passes. Scored again afterwards, with each polar cell's own permittivity: 20 changes are off by 24%, 26% and 26% of their mean size; the sign is right in 20, 19 and 20 of 20.", "Anatase's soft mode under strain, with no measurement on strained rutile, in r²SCAN+rVV10, PBEsol and the LDA: 3 changes are off by 113%, 121% and 62% of their mean size (mark 50%); the sign is right in 3, 3 and 3 of 3 (mark 100%). That misses.", "SrTiO₃'s permittivity between ±1 MV/cm at room temperature, from a fit that is probably extrapolated, and which of two directions in rutile a field lowers more, in r²SCAN+rVV10, PBEsol and the LDA: 1 value is off by 39%, 54% and 17%, or with signs 39%, 54% and 17% (mark 30%); the sign is right in 1, 1 and 1 of 1 (mark 100%). That misses.", "Undoped oxides' soft modes at room temperature, in r²SCAN+rVV10, PBEsol and the LDA: 11 values are off by a mean 17%, 27% and 15%, or with signs −14%, −27% and −9% (mark 15%). That misses.", "Lattice constants from rutile to RuO₂, IrO₂ and SnO₂, in r²SCAN+rVV10, PBEsol and the LDA: 6 changes are off by 10%, 17% and 16% of their mean size (mark 20%); the sign is right in 6, 6 and 6 of 6 (mark 100%). That passes.", "Undoped oxides' lattice constants at room temperature, in r²SCAN+rVV10, PBEsol and the LDA: 12 values are off by a mean 0.2%, 0.3% and 1.2%, or with signs −0.2%, −0.3% and −1.2% (mark 0.5%). That passes.", "Undoped oxides' optical permittivity, which for the first method is PBEsol's on its structure, in r²SCAN+rVV10, PBEsol and the LDA: 7 values are off by a mean 15%, 16% and 15%, or with signs 15%, 16% and 15% (mark 10%). That misses.", "Undoped oxides' gaps, mostly optical ones, in HSE06, the dielectric-dependent hybrid, r²SCAN+rVV10, PBEsol and the LDA: 18 values are off by a mean 8%, 6%, 29%, 42% and 40%, or with signs −2.6%, 3.0%, −29%, −42% and −40% (mark 10%); 11 changes are off by 38%, 20%, 38%, 48% and 43% of their mean size (mark 50%); the sign is right in 10, 11, 10, 9 and 10 of 11 (mark 80%). That passes.", "Undoped rutile TiO₂ is much too soft here. Its permittivity in r²SCAN+rVV10 is about 270 along a and 440 along c, against a measured 90 and 167 at room temperature, and 115 and 251 at 4 K (Samara and Peercy). So it probably turns polar too readily with strain or dopants. In PBEsol even the stress-free crystal distorts, by its vibration at (½, ½, ¼), which the real one doesn't.", "A ferroelectric cell's permittivity is that of one frozen domain. So a dopant or strain that makes it more polar can lower it here, and yet raise it at room temperature, by bringing the Curie point nearer. No such permittivity has a check against measurements.", "A finer k-mesh moved a soft mode's force constant by up to 0.1 eV/Å² in rutile, anatase and SrTiO₃, which is about 3% of a permittivity of 100, and 30% of one of 1,000. Equivalent axes can differ by as much. Four cases were repeated whole on finer meshes, which moved their gaps by under 1%.", "In the first 63 repeats in Quantum ESPRESSO, with other potentials, PBEsol's 1/ε differed by a median 3%. Soft crystals differed more: KTaO₃'s permittivity was about 330 here and 2,500 there, and BaO's 109 and 75.", "The learned potential slightly favours polar forms. Of the first 135 cells that were searched again from another seed, two ended lower, by 1 and 4 meV per formula unit. "], "doubts": ["Some of these results are doubtful; see the notes after them."], "static_permittivity_normal_to_the_film": {"r²SCAN+rVV10": 85.5, "PBEsol": 73.9, "LDA": 79.9}, "static_permittivity_along_a_b_c": {"r²SCAN+rVV10": [85.5, 80.8, 47.6], "PBEsol": [73.9, 68.7, 39.4], "LDA": [79.9, 75.7, 47.0]}, "mean_static_permittivity": {"r²SCAN+rVV10": 71.3, "PBEsol": 60.7, "LDA": 67.5}, "optical_permittivity_along_a_b_c": {"PBEsol on the r²SCAN+rVV10 structure": [7.41, 7.3, 7.39], "PBEsol": [7.28, 7.13, 7.15], "LDA": [7.45, 7.35, 7.41]}, "normal to the film": {"static_permittivity's_numerical_range": {"r²SCAN+rVV10": [83.3, 87.8], "PBEsol": [72.1, 75.8], "LDA": [77.9, 82.1]}, "permittivity_between_fields_of_±1_MV_per_cm": {"r²SCAN+rVV10": 85.6, "PBEsol": 74.1, "LDA": 79.7}, "polarisation_gained_in_each_field_uC_per_cm2": {"r²SCAN+rVV10": [7.49, 7.49], "PBEsol": [6.47, 6.47], "LDA": [6.97, 6.97]}, "energy_stored_in_each_field_J_per_cm3": {"r²SCAN+rVV10": [3.73, 3.73], "PBEsol": [3.21, 3.21], "LDA": [3.47, 3.47]}}, "soft_mode_along_a_b_c_per_cm": {"r²SCAN+rVV10": [175, 177, 253], "PBEsol": [175, 177, 264], "LDA": [173, 176, 256]}, "its_share_of_the_ions'_permittivity": {"r²SCAN+rVV10": [0.85, 0.84, 0.94], "PBEsol": [0.77, 0.75, 0.91], "LDA": [0.81, 0.8, 0.94]}, "the_cell's_lowest_and_highest_optical_vibration_per_cm": {"PBEsol": [70, 842]}, "gap_eV": {"r²SCAN+rVV10": 2.5, "PBEsol": 2.17, "LDA": 2.14, "HSE06": 3.67, "dielectric-dependent hybrid": 3.35}, "dielectric-dependent_hybrid's_share_of_exact_exchange": 0.136, "space_group": {"r²SCAN+rVV10": "Pnn2, with a polar distortion", "PBEsol": "Pnn2, with a polar distortion", "LDA": "Pnn2, with a polar distortion"}, "a_b_c_A": {"r²SCAN+rVV10": [4.526, 4.474, 3.161], "PBEsol": [4.543, 4.472, 3.154], "LDA": [4.485, 4.44, 3.14]}, "angles_deg": {"r²SCAN+rVV10": [90.0, 90.0, 90.0], "PBEsol": [90.0, 90.0, 90.0], "LDA": [90.0, 90.0, 90.0]}, "volume_per_formula_unit_A3": {"r²SCAN+rVV10": 32.0, "PBEsol": 32.04, "LDA": 31.25}, "mean_polar_shift_of_Ti_along_a_b_c_A": {"r²SCAN+rVV10": [0.0, 0.0, 0.212], "PBEsol": [0.0, 0.0, 0.235], "LDA": [0.0, 0.0, 0.21]}, "polarisation_of_the_ions'_shifts_by_formal_charges_uC_per_cm2": {"r²SCAN+rVV10": 42.4, "PBEsol": 47.0, "LDA": 43.1}, "as_a_film": {"normal_along_a_b_c": [1.0, 0.0, 0.0], "electrode's_a_c_A": {"r²SCAN+rVV10": [4.474, 3.161], "PBEsol": [4.472, 3.154], "LDA": [4.44, 3.14]}, "strain_of_a_c_that_sets_the_plane_percent": {"r²SCAN+rVV10": [-2.4, 7.12], "PBEsol": [-2.63, 7.32], "LDA": [-2.46, 7.55]}, "mean_stress_in_the_plane_GPa": {"r²SCAN+rVV10": 7.5, "PBEsol": 6.4, "LDA": 8.1}, "energy_over_the_stress-free_cell_meV_per_formula_unit": {"r²SCAN+rVV10": 139.2, "PBEsol": 126.6, "LDA": 153.9}}, "what_explains_them_in_r²SCAN+rVV10": {"by_element": {"Ti": {"mean_bond_A": 1.931, "shortest_bond_A": 1.859, "coordination": 5.1, "largest_shift_A": 0.21, "mean_PBEsol_born_charge_along_a_b_c_e": [6.32, 6.2, 6.21]}, "O": {"largest_shift_A": 0.02, "mean_PBEsol_born_charge_along_a_b_c_e": [-3.16, -3.1, -3.11]}}, "framework's_bonds": {"ideal": 48, "lost": 0, "new": 0}, "valence_edge": {"over_the_mean_potential_at_the_oxygen_cores_eV": 122.73, "elements'_shares": {"O": 1.0}}, "conduction_edge": {"over_the_mean_potential_at_the_oxygen_cores_eV": 125.24, "elements'_shares": {"Ti": 0.95, "O": 0.05}}}, "changes": {"from": "rutile TiO₂, as a (100) film at 0% biaxial strain", "1000 over the static permittivity normal to the film": {"r²SCAN+rVV10": 8.0, "PBEsol": 10.1, "LDA": 7.4, "methods_agree_on_the_sign": "yes"}, "1000 over the mean static permittivity": {"r²SCAN+rVV10": 10.9, "PBEsol": 14.5, "LDA": 10.7, "methods_agree_on_the_sign": "yes"}, "the permittivity between fields of ±1 MV/cm normal to the film": {"r²SCAN+rVV10": -125.4, "PBEsol": -189.9, "LDA": -96.3, "methods_agree_on_the_sign": "yes"}, "the gap, in eV": {"r²SCAN+rVV10": 0.29, "PBEsol": 0.3, "LDA": 0.3, "HSE06": 0.27, "dielectric-dependent hybrid": 0.35, "methods_agree_on_the_sign": "yes"}}, "r²SCAN+rVV10_structure": {"cell_A": [[4.526, 4.474, 0.0], [4.526, -4.474, 0.0], [-4.526, 0.0, -6.321]], "fractional_positions": {"Ti": "0.3638 0.8638 0.7277; 0.1138 0.6138 0.2277; 0.8638 0.3638 0.7277; 0.2388 0.2388 0.4777; 0.6138 0.1138 0.2277; 0.9888 0.9888 0.9777; 0.7388 0.7388 0.4777; 0.4888 0.4888 0.9777", "O": "0.3822 0.1828 0.7612; 0.3790 0.5784 0.7612; 0.0578 0.7572 0.5112; 0.4534 0.7540 0.5112; 0.1290 0.3284 0.2612; 0.1322 0.9328 0.2612; 0.2034 0.5040 0.0112; 0.8790 0.0784 0.7612; 0.8822 0.6828 0.7612; 0.5578 0.2572 0.5112; 0.9534 0.2540 0.5112; 0.6322 0.4328 0.2612; 0.3078 0.0072 0.0112; 0.7034 0.0040 0.0112; 0.6290 0.8284 0.2612; 0.8078 0.5072 0.0112"}}, "notes_on_the_results": {"doubts": ["In r²SCAN+rVV10, PBEsol and the LDA the cell is polar, so its permittivity may be a frozen ferroelectric's, and far from that at room temperature."]}, "run_times": ["a search with the learned potential PET-MAD, 3 runs (12 to 24 atoms): 35 to 89 s each on 16 vCPUs (AMD EPYC).", "PBEsol relaxation in VASP, 13 runs (12 to 24 atoms): 212 to 1,257 s each on 16 vCPUs (AMD EPYC, Intel Xeon).", "PBEsol forces on displaced atoms in VASP, 10 runs (24 atoms): 512 to 931 s each on 16 vCPUs (AMD EPYC, Intel Xeon).", "r²SCAN+rVV10 relaxation in VASP, 3 runs (12 to 24 atoms): 958 to 1,492 s each on 16 vCPUs (AMD EPYC).", "PBEsol permittivity and Born charges by perturbation theory in VASP, 3 runs (24 atoms): 1,226 to 1,399 s each on 16 vCPUs (AMD EPYC).", "r²SCAN+rVV10 forces on displaced atoms in VASP, 5 runs (24 atoms): 655 to 983 s each on 16 vCPUs (AMD EPYC, Intel Xeon).", "r²SCAN+rVV10 relaxation under constant forces in VASP (24 atoms): 919 s on 16 vCPUs (AMD EPYC).", "r²SCAN+rVV10 levels on a fine mesh in VASP (24 atoms): 495 s on 16 vCPUs (AMD EPYC).", "PBEsol relaxation under constant forces in VASP (24 atoms): 368 s on 16 vCPUs (AMD EPYC).", "PBEsol levels on a fine mesh in VASP, 3 runs (24 atoms): 164 to 295 s each on 16 vCPUs (AMD EPYC, Intel Xeon).", "LDA relaxation in VASP, 3 runs (12 to 24 atoms): 220 to 877 s each on 16 vCPUs (AMD EPYC).", "LDA forces on displaced atoms in VASP, 2 runs (24 atoms): 286 to 1,015 s each on 16 vCPUs (AMD EPYC, Intel Xeon).", "LDA permittivity and Born charges by perturbation theory in VASP (24 atoms): 1,237 s on 16 vCPUs (AMD EPYC).", "LDA relaxation under constant forces in VASP (24 atoms): 294 s on 16 vCPUs (AMD EPYC).", "LDA levels on a fine mesh in VASP (24 atoms): 138 s on 16 vCPUs (Intel Xeon).", "HSE06 single point in VASP, 2 runs (24 atoms): 492 to 667 s each on 32 vCPUs (AMD EPYC, Intel Xeon).", "dielectric-dependent hybrid single point in VASP (24 atoms): 645 s on 32 vCPUs (AMD EPYC)."]}